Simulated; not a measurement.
{"formula": "Na3Ba2SrBiSb2", "space_group": "Amm2", "property": "band gap", "method": {"name": "HSE06, without phonons or spin–orbit coupling, but for the values that name the coupling", "program": "dft", "known_error": "In our tests on 56 compounds of Tl, Pb or Bi, HSE06 without spin–orbit coupling missed the measured gap by 0.5 eV on average, and was usually too wide."}, "notes": ["The change that spin–orbit coupling makes to the gap is from HSE06 made self-consistent with it.", "In our tests on 16 gaps under 4 eV, HSE06 with the coupling was 0.2 eV narrower than measured on average, and it can be 1 eV narrower in an ionic crystal."], "values": {"band_gap_eV": 1.35, "gap_type": "direct", "valence_top_at": "Γ", "conduction_bottom_at": "Γ", "least_direct_gap_eV": 1.35, "band_gap_with_spin_orbit_eV": 1.03, "least_direct_gap_with_spin_orbit_eV": 1.03}, "structure": {"cell": {"a": 5.005, "b": 14.462, "c": 8.503}, "sites": [["Na", "2a", 0, 0, 0], ["Na", "4d", 0, 0.1212, 0.3671], ["Ba", "4e", 0.5, 0.2112, 0.0302], ["Sr", "2b", 0.5, 0, 0.6606], ["Bi", "2b", 0.5, 0, 0.251], ["Sb", "4d", 0, 0.1618, 0.7408]], "relaxed_in": "r²SCAN+rVV10", "starting_structure": "a calculated one from the Open Quantum Materials Database"}, "ground_state": {"method": "r²SCAN+rVV10", "program": "dft", "energy_above_hull_meV_per_atom": 2, "band_gap_eV": 1.21, "band_gap_with_spin_orbit_eV": 0.93, "magnetic_order": "none"}, "run_times": {"this_property": ["HSE06 single point with band energies (9 atoms, 60 k-points, bands at 3 k-points): 17 s on 16 vCPUs (AMD EPYC).", "HSE06 single point (9 atoms, 12 k-points): 7 s on 16 vCPUs (Intel Xeon).", "HSE06+SOC single point (9 atoms, 12 k-points): 70 s on 16 vCPUs (Intel Xeon).", "Together these used 25 vCPU-minutes."]}}